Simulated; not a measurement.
{"formula": "NaGdF4", "space_group": "I4_1/amd", "property": "effective masses", "method": {"name": "r²SCAN without spin–orbit coupling or phonons, as the bare bands' conductivity masses, averaged over each edge's carriers at 300 K", "program": "The DFT code and BoltzTraP2 26.3.1"}, "notes": ["A carrier's mass is the harmonic mean over directions.", "The distance to the next band is the least at one k-point, among the states within 0.1 eV of the edge.", "A density-of-states mass is that of one band with both spins which would hold as many carriers.", "Spin–orbit coupling on its heavy atoms can change the masses markedly.", "The moments are held in their order, which a real crystal may have lost at 300 K. Another order, even of nearly the same energy, can halve or double a heavy mass.", "Values are capped at 50 mₑ. A heavier mass is only rough, and the interpolation's noise can make it far too light.", "Coordinates of k are in the reciprocal axes of the conventional cell.", "The remaining notes are on the crystal's structure and ground state.", "The gap of a halide in r²SCAN is typically 25 to 35% too narrow, by our tests.", "r²SCAN can choose the wrong magnetic order, or give one to a crystal that really has none."], "caution": "Some of these results are doubtful; see the notes after them.", "values": {"electron_mass_mₑ": "over 50", "electron_masses_by_direction_mₑ": {"in the ab plane": "over 50", "along c": "over 50"}, "electron_density_of_states_mass_mₑ": 36, "effective_density_of_conduction_states_at_300_K_per_cm3": 5.4e+21, "conduction_bottom_at": "zone-boundary point k = (0.5, 0, 0.5)", "distance_to_the_next_conduction_band_of_its_spin_eV": 0.0, "distance_to_the_conduction_bottom_of_the_other_spin_eV": 1.17, "hole_mass_mₑ": 3.9, "hole_masses_by_direction_mₑ": {"in the ab plane": 4.4, "along c": 3.1}, "hole_density_of_states_mass_mₑ": 2.2, "effective_density_of_valence_states_at_300_K_per_cm3": 8.3e+19, "valence_top_at": "Γ", "distance_to_the_next_valence_band_of_its_spin_eV": 0.09, "distance_to_the_valence_top_of_the_other_spin_eV": 0.52}, "structure": {"origin_choice": 2, "cell": {"a": 5.468, "c": 10.881}, "sites": [["Na", "4a", 0, 0.75, 0.125], ["Gd", "4b", 0, 0.25, 0.375], ["F", "16f", 0.2645, 0, 0]], "relaxed_in": "r²SCAN", "starting_structure": "a calculated one from the Open Quantum Materials Database"}, "ground_state": {"method": "r²SCAN", "program": "dft", "energy_above_hull_meV_per_atom": 25, "magnetic_order": "ferromagnetic", "kind_of_order_is_decided_in_this_method": false}, "notes_on_the_results": {"notes": ["Electrons, whose edge lies at the zone-boundary point k = (0.5, 0, 0.5): 96 mₑ in the ab plane and 93 along c, with a harmonic mean of 95. Their density-of-states mass, that of one band with both spins which would hold as many carriers as all their valleys do, is 36.1 mₑ. At the edge's own wavevector, the next band of its spin lies 0.05 eV higher. Among the states within 0.1 eV of the edge, that vertical distance falls to zero. The other spin's edge lies about 1.17 eV higher.", "HSE06 puts the conduction bottom at Γ, so the electrons' masses may differ from these.", "The conduction bottom is probably gadolinium's empty 4f level, as it chiefly was in 161 of the 162 similar crystals with such heavy electrons whose edges we analysed. The electrons' masses then depend strongly on where that level falls, and in one repeat a second code's was nearly three times as heavy.", "The remaining notes are on the crystal's structure and ground state.", "The crystal lies 25 meV per atom above another structure of this formula, one from the Materials Project in space group P1.", "The magnetic order is undecided, since the lowest states are too close to rank with confidence.", "The gap depends on the order: in r²SCAN and on the same k-points, another state, with opposed spins and no net moment, has a gap that is 0.18 eV wider."], "on_the_method": {"known_error": "We have no test on magnets or on bands as narrow as its electrons' and holes', whose masses depend strongly on the functional, and whose real carriers often hop as small polarons."}}, "run_times": {"this_property": ["r²SCAN single point with band energies, 4 runs (12 atoms, 245 k-points, spin-polarised): from 8 s (bands at 46 k-points) to 19 s (bands at 320 k-points) on 16 vCPUs (AMD EPYC), summing to 55 s.", "BoltzTraP2, band interpolation and Boltzmann transport (12 atoms, 19 bands, 172 irreducible k-points): 9 s on 4 vCPUs (AMD EPYC).", "Together these used 15 vCPU-minutes."]}}